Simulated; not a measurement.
{"formula": "Cs2ZrAs2", "space_group": "Ibam", "property": "electric field gradients and quadrupole couplings", "method": {"name": "r²SCAN+rVV10", "program": "dft", "known_error": "In our tests on 74 crystals, 83 quadrupole couplings of various elements lay typically 10% from the measured ones, and within 25% four times in five, though small ones can be far off."}, "notes": ["The gradients are for atoms at rest. Vzz is the tensor's principal value of largest size. A coupling is the size of eQVzz/h, for the isotope's tabulated quadrupole moment Q (Stone, IAEA, INDC(NDS)-0833, 2021)."], "caution": "The crystal's structure or ground state is in some doubt; see the notes after the results.", "structure": {"cell": {"a": 7.859, "b": 14.471, "c": 6.957}, "sites": [["Cs", "8j", 0.1386, 0.3457, 0], ["Zr", "4a", 0, 0, 0.25], ["As", "8j", 0.1769, 0.0951, 0]], "relaxed_in": "r²SCAN+rVV10", "starting_structure": "a calculated one from the Alexandria database"}, "values": {"sites": {"Cs": {"Vzz_1e21_V_per_m2": -5.54, "asymmetry": 0.79, "isotope": "133Cs", "quadrupole_coupling_size_MHz": 0.46, "highest_NQR_line_MHz": 0.092}, "Zr": {"Vzz_1e21_V_per_m2": -10.2, "asymmetry": 0.07, "isotope": "91Zr", "quadrupole_coupling_size_MHz": 43.3, "highest_NQR_line_MHz": 13.0}, "As": {"Vzz_1e21_V_per_m2": 9.9, "asymmetry": 0.3, "Vzz_axis": "at 89° to its shortest bond (to Zr)", "isotope": "75As", "quadrupole_coupling_size_MHz": 74.5, "highest_NQR_line_MHz": 37.8}}}, "ground_state": {"method": "r²SCAN+rVV10", "program": "dft", "energy_above_hull_meV_per_atom": 0, "magnetic_order": "none"}, "notes_on_the_results": {"notes": ["By Löwdin's projections, As's p orbital along the axis of Vzz holds 1.30 electrons, and the two across it 1.33 each on average. These counts move charge from anions to cations, so they compare only between sites with like neighbours, and to about 0.03 electron. In our tests an imbalance of under 0.2 electron followed the gradient poorly.", "The remaining notes are on the crystal's structure and ground state.", "At its size, the gap in r²SCAN+rVV10 is typically 20 to 40% too narrow, by our tests, and can be under half the real one."]}, "run_times": {"this_property": ["r²SCAN+rVV10 single point with electric field gradients (10 atoms, 120 k-points): 64 s on 4 vCPUs (Intel Xeon).", "r²SCAN+rVV10 single point (10 atoms, 120 k-points): 41 s on 4 vCPUs (Intel Xeon).", "Together these used 7.0 vCPU-minutes."]}}